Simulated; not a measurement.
{"formula": "BaFe2P2", "space_group": "I4/mmm", "property": "electron–phonon coupling and superconductivity", "method": {"name": "An attempt at harmonic phonons and their coupling to the electrons by linear response in r²SCAN, without spin–orbit coupling, and then at the isotropic Eliashberg equations, with an assumed μ* of 0.13, the conventional value (arXiv:cond-mat/9604124), which we take at the phonons' root mean square energy", "program": "dft", "known_error": "In our tests on 39 superconductors it gave 0.3 to 5.5 times the measured transition temperature, and typically 1.3 times, on 20 its λ was typically 1.5 times the value inferred from experiment, and a few metals that hardly superconduct, or don't, got transitions of up to 12 K."}, "notes": ["The DFT code relaxed the crystal again in r²SCAN, where its volume is 8.1% smaller and its atoms move by up to 0.12 Å. Linear response gave its harmonic phonons and their coupling to the electrons, on a mesh that stands for a supercell 11 Å wide. The electrons' smearing of 0.4 eV, with which the phonons were calculated, can hide a weak charge-density wave. For the sums over the Fermi surface, the phonons and their coupling were interpolated onto a much denser mesh.", "The remaining notes are on the crystal's structure and ground state.", "In square sheets of Fe in tetrahedra, r²SCAN gives moments that are too large, and often a gap. Real crystals with such sheets are mostly metals, with smaller moments or, as in FeSe and LiFeAs, no magnetic order.", "r²SCAN can give a metal moments that are too large, or that the real one lacks, and can choose the wrong order."], "caution": "Some of these results are doubtful; see the notes after them.", "structure": {"cell": {"a": 3.899, "c": 12.69}, "sites": [["Ba", "2a", 0, 0, 0], ["Fe", "4d", 0, 0.5, 0.25], ["P", "4e", 0, 0, 0.3472]], "relaxed_in": "r²SCAN", "starting_structure": "a measured one from the Crystallography Open Database"}, "values": {"electron_phonon_coupling_lambda": null, "superconducting_temperature_K": null}, "ground_state": {"method": "r²SCAN", "program": "dft", "energy_above_hull_meV_per_atom": 0, "magnetic_order": "antiferromagnetic"}, "notes_on_the_results": {"notes": ["No value is given. The ground state has moments, which a run in PBEsol didn't keep, and this calculation is of the crystal without them.", "The run for the linear response has 3.9 times as many states at the Fermi level as the ground state's, so its coupling could be that of another state. Relaxed again, its volume is 8.1% smaller and its atoms move by up to 0.12 Å. The run's numbers follow all the same. They may be far off.", "Coupling: λ = 0.18, with 0.50 states per eV per atom at r²SCAN's Fermi level. The phonons that couple have a logarithmic mean of 24.0 meV and a root mean square of 31.2 meV, so λ⟨ω²⟩ = 180 meV². That product goes inversely as the mass of the atoms that move, so it weighs light atoms most, and compares the strength of scattering only between crystals of like masses. The highest phonon is 52.4 meV.", "Phonons under 28.4 meV give half of λ. By wavevector, the 31% of the zone that couples most strongly gives half. The three lowest of the 15 branches give 17%. By the atoms that move, Ba gives 0.03, Fe gives 0.09 and P gives 0.07.", "Transition: the isotropic Eliashberg equations give none down to 0.1 K with an assumed repulsion of μ* = 0.13, or even 0.10.", "The coupling makes the electrons 1 + λ = 1.18 times as heavy, and with that their heat capacity over the temperature is γ = 7.03 mJ/(mol K²) per formula unit. The bands alone give a plasma energy of E = 3.1 eV and a Fermi speed of v = 0.36 × 10⁶ m/s, in the mean over directions. With no isotropic transition, no gap, penetration depth or coherence length is given.", "With an eighth of the points on the mesh for the Fermi surface, λ comes out within 1%. The full mesh's density of states is within 3% of the converged one. The phonons' own mesh wasn't refined. The phonons were calculated directly at none of the wavevectors that would double the primitive cell, so an instability there could be missed.", "The remaining notes are on the crystal's structure and ground state.", "Its volume ends 5% larger than in the measured structure from which it began, which is beyond the usual error.", "In its magnetic order, a distortion strains the crystal by up to 1.8%, which is averaged out in the structure that is given."]}, "run_times": {"this_property": ["r²SCAN single point, 2 runs (5 atoms): 3 s (100 k-points) and 9 s (972 k-points) on 4 vCPUs (AMD EPYC).", "r²SCAN relaxation (5 atoms, 400 k-points, 6 steps): 14 s on 4 vCPUs (Intel Xeon).", "r²SCAN DFPT electron–phonon coupling with its ground state, Boltzmann resistivity and Eliashberg equations (5 atoms, 9×9×9 k-mesh, 3×3×3 q-mesh, 22×22×22 fine k- and q-mesh): 25 min on 60 vCPUs (Intel Xeon).", "Together these used 25 vCPU-hours."]}}